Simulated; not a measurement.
{"formula": "La2TiS5", "space_group": "Pnma", "property": "elastic stiffness", "method": {"name": "r²SCAN, from the stresses under strains of about 1% with the atoms relaxed, at 0 K", "program": "dft", "known_error": "In our tests of r²SCAN on semiconductors and insulators without moments, the bulk modulus was typically 6% from the measured one (167 crystals), and the shear modulus 4%, mostly too high (57)."}, "notes": ["The constants are the independent ones, in Voigt's notation, with x along a and y in the plane of a and b.", "The first three moduli are a polycrystal's, as Hill's means of Reuss's and Voigt's bounds, and they give the sound speeds and the Debye temperature. The hydrostatic bulk modulus is a single crystal's, in the limit of zero pressure. The minimum conductivity is Cahill's estimate of what vibrations alone would carry in the same solid fully disordered, at high temperature, and isn't the crystal's.", "An elastically stable crystal can still have unstable vibrations."], "values": {"bulk_modulus_GPa": 87.5, "shear_modulus_GPa": 43.5, "young_modulus_GPa": 112, "poisson_ratio": 0.29, "elastically_stable": true, "elastic_constants_GPa": {"C11": 132, "C12": 66.5, "C13": 55.6, "C22": 158, "C23": 67.8, "C33": 125, "C44": 56.0, "C55": 35.5, "C66": 56.6}, "density_g_per_cm3": 4.77, "hydrostatic_bulk_modulus_GPa": 86.6, "bulk_modulus_bounds_GPa": [86.6, 88.3], "shear_modulus_bounds_GPa": [42.5, 44.6], "universal_anisotropy_index": 0.27, "bulk_over_shear_modulus": 2.01, "young_moduli_along_x_y_z_GPa": [96.4, 109, 88.8], "linear_compressibilities_along_x_y_z_per_TPa": [4.34, 2.48, 4.73], "longitudinal_sound_speed_km_per_s": 5.53, "transverse_sound_speed_km_per_s": 3.02, "mean_sound_speed_km_per_s": 3.37, "debye_temperature_K": 363, "minimum_lattice_thermal_conductivity_W_per_m_K": 0.84}, "structure": {"cell": {"a": 11.31, "b": 8.161, "c": 7.338}, "sites": [["La", "8d", 0.1696, 0.0017, 0.0733], ["Ti", "4c", 0.0096, 0.25, 0.5744], ["S", "4c", 0.0077, 0.25, 0.933], ["S", "4c", 0.1907, 0.25, 0.3771], ["S", "4c", 0.2988, 0.25, 0.859], ["S", "8d", 0.0633, 0.5304, 0.6775]], "relaxed_in": "r²SCAN", "starting_structure": "a calculated one from the Alexandria database"}, "ground_state": {"method": "r²SCAN", "program": "dft", "energy_above_hull_meV_per_atom": 17, "magnetic_order": "none"}, "notes_on_the_results": {"notes": ["The remaining notes are on the crystal's structure and ground state.", "At its size, the gap in r²SCAN is typically 20 to 40% too narrow, by our tests, and can be under half the real one."]}, "run_times": {"this_property": ["r²SCAN relaxation in a fixed cell for the elastic constants, 7 runs (32 atoms, 36 k-points): from 12 s (3 steps) to 1.7 min (4 steps) on 16 vCPUs, summing to 5.5 min."]}}